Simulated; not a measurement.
{"formula": "Rb2MgIBr3", "space_group": "Immm", "property": "band gap", "method": {"name": "HSE06, without phonons or spin–orbit coupling, but for the values that name the coupling", "program": "dft"}, "notes": ["The change that spin–orbit coupling makes to the gap is from HSE06 made self-consistent with it.", "Coordinates of k are in the reciprocal axes of the conventional cell."], "structure": {"cell": {"a": 5.305, "b": 5.683, "c": 16.98}, "sites": [["Rb", "4i", 0, 0, 0.3548], ["Mg", "2a", 0, 0, 0], ["I", "2d", 0.5, 0, 0.5], ["Br", "2b", 0, 0.5, 0.5], ["Br", "4i", 0, 0, 0.1575]], "relaxed_in": "r²SCAN+rVV10", "starting_structure": "a calculated one from the Alexandria database"}, "values": {"band_gap_eV": 4.46, "gap_type": "indirect", "valence_top_at": "zone-boundary point k = (0.5, 0.5, 0)", "conduction_bottom_at": "Γ", "least_direct_gap_eV": 4.8, "least_direct_gap_at": "Γ", "band_gap_with_spin_orbit_eV": 4.31, "least_direct_gap_with_spin_orbit_eV": 4.59}, "ground_state": {"method": "r²SCAN+rVV10", "program": "dft", "energy_above_hull_meV_per_atom": 66, "band_gap_eV": 4.04, "band_gap_with_spin_orbit_eV": 3.91, "magnetic_order": "none"}, "notes_on_the_results": {"on_the_method": {"known_error": "In our tests on ten ionic halides to which it gave 4 to 6 eV, HSE06 was 1.1 to 2.6 eV narrower than the measured band gap."}}, "run_times": {"this_property": ["HSE06 single point with band energies, 2 runs (7 atoms): 6 s (15 k-points, bands at 1 k-point) and 17 s (32 k-points, bands at 4 k-points) on 16 vCPUs (Intel Xeon).", "HSE06+SOC single point with band energies (7 atoms, 15 k-points, bands at 1 k-point): 27 s on 16 vCPUs (Intel Xeon).", "Together these used 13 vCPU-minutes."]}}